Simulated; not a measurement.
{"formula": "Na2S2", "space_group": "P-62m", "property": "piezoelectric response", "method": {"name": "r²SCAN, from the Berry phases and stresses of strained cells, the Born charges and the vibrations at Γ, at 0 K", "program": "dft", "known_error": "In our tests of r²SCAN on three crystals like wurtzite, d₃₃ was 2 to 20% from the measured one, and a soft crystal's coefficients, or those whose electrons' and atoms' parts largely cancel, can be much further off."}, "notes": ["The coefficients are the independent ones of one domain, in Voigt's notation, with x along a and y in the plane of a and b. e is for a held strain, and d for a free crystal. Both change sign in the inverted crystal.", "The remaining notes are on the crystal's structure and ground state.", "The gap in r²SCAN is typically 20 to 30% too narrow, by our tests."], "caution": "Some of these results are doubtful; see the notes after them.", "values": {"largest_longitudinal_e_C_per_m2": 0.06, "largest_longitudinal_d_pC_per_N": 1.7, "largest_shear_d_pC_per_N": 3.5, "size_of_hydrostatic_d_pC_per_N": 0.0, "largest_longitudinal_g_mV_m_per_N": 36.2, "largest_thickness_coupling_k2_percent": 0.1, "largest_shear_thickness_coupling_k2_percent": 0.4, "largest_clamped_film_e31f_C_per_m2": 0.08, "largest_harvesting_figure_GPa": 0.13, "e_C_per_m2": {"e11": -0.06}, "d_pC_per_N": {"d11": -1.7}, "elastic_constants_GPa": {"C11": 54.6, "C12": 21.7, "C13": 11.3, "C33": 69.8, "C44": 10.2}}, "structure": {"cell": {"a": 7.587, "c": 5.364}, "sites": [["Na", "3f", 0.3102, 0, 0], ["Na", "3g", 0.644, 0, 0.5], ["S", "2e", 0, 0, 0.3016], ["S", "4h", "1/3", "2/3", 0.1999]], "relaxed_in": "r²SCAN", "starting_structure": "a calculated one from the Materials Project"}, "ground_state": {"method": "r²SCAN", "program": "dft", "energy_above_hull_meV_per_atom": 0, "magnetic_order": "none"}, "notes_on_the_results": {"notes": ["The longitudinal e is largest in size along a, at −0.06 C/m². Of that, 0.00 comes from the electrons with the atoms held, and −0.06 from the atoms' shifts, to which the vibration at 207 cm⁻¹ (64% Na and 36% S, by kinetic energy) gives −0.14.", "A plate's most nearly longitudinal thickness vibration has a coupling k² of up to 0.1%, with the plate's normal along a. Along it, the static permittivity with the cell held is 5.4, and the stiffness against stretching is 55 GPa. A shear thickness vibration's k² is up to 0.4%, with the normal along the lattice's [1 −1 0]. Its motion is along (x, y, z) = (0.50, 0.87, 0.00), with an e of 0.06 C/m² in size and a stiffness at zero field of 16.5 GPa. The static permittivity along that normal is 5.4.", "In a film that its substrate holds in the plane, the transverse coefficient e₃₁,f, which is the charge on its faces for a stretch in the plane, is up to 0.08 C/m² in size, with the film's normal along a. With that normal, e₃₁,f is +0.08 C/m² for a stretch along (x, y, z) = (0.00, 1.00, 0.00), against +0.01 for one across that. Of the +0.08, 0.00 comes from the electrons with the atoms held, and +0.08 from the atoms' shifts, to which the vibration at 207 cm⁻¹ (64% Na and 36% S, by kinetic energy) gives +0.20. The harvesting figure e₃₁,f²/ε is up to 0.13 GPa, with the normal along a, where the film's relative permittivity is 5.4.", "In size, the largest longitudinal d is 1.7 pC/N, along a. The largest voltage coefficient g of a plate with electrodes on its faces, which is d over the free crystal's permittivity, both along its normal, is 36.2 mV m/N, along a. The largest shear coefficient of any cut is 3.5 pC/N in size, with the field along the lattice's [1 −1 0], and the shear in a plane that contains the field. The crystal isn't polar, so an equal pressure on all sides gives no polarisation.", "No total e here reaches 0.1 C/m², and two programs' values can differ by 0.02 C/m², so e and the figures that follow from it are rough."]}, "run_times": {"this_property": ["r²SCAN DFPT Γ-point phonons, permittivity and Born charges with their ground state (12 atoms, 80 k-points, 175-point k-mesh for the density and further k-points of its own for the field's response): 41 s on 16 vCPUs (AMD EPYC).", "r²SCAN single point with Berry-phase polarisation, 5 runs (12 atoms, 80 k-points): 8 to 14 s each on 4 vCPUs (AMD EPYC), summing to 54 s.", "Together these used 15 vCPU-minutes."]}}